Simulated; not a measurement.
{"formula": "HfS2", "space_group": "R-3m", "property": "point defect", "of": {"defect": "F on S's site", "site": ["S", "6c", 0, 0, 0.2106]}, "method": {"name": "HSE06 supercell at one k-point, with the atoms held where r²SCAN+rVV10 left them after a search in PBEsol, and corrected for its size", "program": "VASP 6.6.1, with our DFT code for the band gap and the permittivities, and pydefect 0.10.1 for the correction", "known_error": "Twenty donors' levels were 0.13 eV from measured ones on average, but the eight deeper than 0.1 eV were 0.3 off and the worst 1.2."}, "notes": ["Only the nearest neighbours are listed, so longer bonds may be left out.", "A shallow level's depth isn't the hybrid's own, since the model takes its mass and permittivity from the study in r²SCAN.", "The remaining notes are on the crystal's structure and ground state.", "The gap in r²SCAN+rVV10 is typically 20 to 30% too narrow, by our tests."], "caution": "Some of these results are doubtful; see the notes after them.", "values": {"host_band_gap_eV": 1.82, "stable_charges": [1, 0], "transition_levels": [{"charges": "+1/0", "above_valence_band_eV": 1.8, "below_conduction_band_eV": 0.02, "kind": "shallow donor"}]}, "structure": {"cell": {"a": 3.632, "c": 35.655}, "sites": [["Hf", "6c", 0, 0, 0.0824], ["S", "6c", 0, 0, 0.2106], ["S", "6c", 0, 0, 0.3755]], "relaxed_in": "r²SCAN+rVV10", "starting_structure": "a calculated one from the Alexandria database"}, "ground_state": {"method": "r²SCAN+rVV10", "program": "our DFT code", "energy_above_hull_meV_per_atom": 0, "magnetic_order": "none"}, "notes_on_the_results": {"notes": ["Charges from +1 to −1 were calculated, in a supercell of 48 atoms whose images lie 9.6 Å apart. There, at one mean-value k-point, away from Γ, VASP relaxed nine defect structures with PBEsol, and then, with r²SCAN+rVV10, the best at each charge that the defect held. A relaxation stops, often at its first step in the second functional, once it is predicted to gain under 4 meV more in the first or 8 meV in the second, and that gain is counted. One that runs out of steps may have up to 50 meV left. The size correction (after Kumagai and Oba) uses a static permittivity of 5 to 36 by axis. Of two sites it is on the one that is lowest at a charge of +1, by 0.04 eV in PBEsol. Its other charges were started only there, and on another site its levels may differ.", "VASP then ran HSE06 on two of the defect's structures and on the perfect cell, with the atoms held. Those are the states that were stable in r²SCAN or might become so, and the hybrid hasn't tested any other charge. The valence-band top is the perfect cell's highest level, moved by r²SCAN's step from its k-point to the true top, and the gap of 1.8 eV is HSE06's by our DFT code. These values leave out spin–orbit coupling, which hardly changes the ground state's gap.", "As the Fermi level rises through the gap, the defect's charge goes from +1 to 0. (+1/0) is shallow: no deeper state of its electron was found, and a hydrogen-like model with a calculated band mass of 0.56 free-electron masses binds it by roughly 0.021 eV. No negative state was found to be stable in the gap.", "Counting from the valence-band top, the study from r²SCAN+rVV10's energies, in the same gap, has (+1/0) shallow, about 0.021 eV from the conduction-band bottom by a hydrogen-like model.", "At a charge of +1, it has 3 Hf at 2.32 Å, where S had 3 Hf at 2.54 Å, and lies 0.6 Å off the site.", "At a charge of −1 the extra electrons spread widely from each of the search's usual starting structures that settled in PBEsol, whose conduction band lies too low. So four distorted starting structures were relaxed again at a k-point where that band lies 0.15 eV higher. None gave a settled structure with those electrons localised in the gap. A DX centre isn't ruled out."]}, "run_times": {"this_property": ["Our DFT code, r²SCAN single point, 2 runs (6 atoms): 6 s (100 k-points) and 9 s (338 k-points) on 4 vCPUs (AMD EPYC).", "Our DFT code, r²SCAN single point with band energies, 4 runs (6 atoms): from 6 s (100 k-points, bands at 39 k-points) to 9 s (100 k-points, bands at 61 k-points) on 4 vCPUs (AMD EPYC), summing to 29 s.", "Our DFT code, HSE06 single point with band energies, 2 runs (6 atoms, 128 k-points): 23 s (bands at 1 k-point) and 40 s (bands at 2 k-points) on 16 vCPUs (AMD EPYC).", "Our DFT code, r²SCAN DFPT Γ-point phonons, permittivity and Born charges with their ground state (6 atoms, 128 k-points, further k-points of its own for the field's response): 25 s on 16 vCPUs (AMD EPYC).", "pydefect, finite-size charge corrections, 9 runs: 2 to 3 s each on 4 vCPUs, summing to 24 s.", "Its runs, timed or not, include those on the perfect crystal, and the semilocal search for the defect's structures."]}}